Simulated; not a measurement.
{"formula": "FeOs2Be3", "space_group": "P6_3/mmc", "property": "magnetic ground state among collinear orders", "method": {"name": "r²SCAN", "program": "dft", "known_error": "On metals of V to Ni other than oxides and halides in our tests, it told rightly whether a magnet has a net moment or is an antiferromagnet in 82 of 96, made strong magnets' net moments 14% too large on average, and gave moments to 13 of 22 that have no magnetic order. Its competing phases and elements may have used any of our builds. Put on one zero, their energies agreed within 0.13 meV per atom in nine of ten, but about one magnetic run in fifty ended in another state."}, "notes": ["The moments are spins alone, and a site's is that within a sphere whose radius is about 0.4 of its atom's shortest bond.", "The values with spin–orbit coupling rest on a further run, with no atom moved and the spins started along c. All the others leave it out.", "r²SCAN puts the magnetic metals Cr, Fe and Co too low in energy beside many of their compounds, so one that has been made can seem unstable, most of all where that element is among its competing phases.", "Plain r²SCAN's moments in the antiferromagnetic metals that we tested were about right where the measured ones are large, but 1 to 2 μB too high where those are about 2 μB or less. Plain r²SCAN also gives moments, small or large, to many metals that have no magnetic order."], "caution": "Some of these results are doubtful; see the notes after them.", "structure": {"cell": {"a": 4.447, "c": 7.102}, "sites": [["Fe", "2a", 0, 0, 0], ["Os", "4f", "1/3", "2/3", 0.0607], ["Be", "6h", 0.8275, 0.655, 0.25]], "relaxed_in": "r²SCAN", "starting_structure": "a calculated one, made by putting other elements into a structure from the Materials Project or the Crystallography Open Database and relaxing it with the learned potential PET-OMat"}, "values": {"magnetic_order": "antiferromagnetic", "kind_of_order_is_decided_in_this_method": true, "net_moment_μB_per_formula_unit": 0.0, "site_moments_μB": {"Fe": [2.01, -2.01], "Os": [0.16, -0.16]}, "with_spin_orbit": {"sizes_of_spin_moments_μB": {"Fe": 1.98, "Os": 0.13}}, "without_it_on_the_same_k_points": {"sizes_of_spin_moments_μB": {"Fe": 2.0, "Os": 0.16}}, "list_of_orders": [{"order": "the ground state's order (spins opposed in all of the Fe–Fe pairs at 3.51 Å and none at 4.45 Å)", "energy_meV_per_magnetic_atom": -46}, {"order": "spins opposed in all of the Fe–Fe pairs at 3.51 Å and 2/3 at 4.45 Å", "energy_meV_per_magnetic_atom": -40}, {"order": "spins opposed in half of the Fe–Fe pairs at 3.51 Å and none at 4.45 Å", "energy_meV_per_magnetic_atom": -25}, {"order": "spins opposed in half of the Fe–Fe pairs at 3.51 Å and 2/3 at 4.45 Å", "energy_meV_per_magnetic_atom": -16.1}, {"order": "parallel spins (1.6 μB on Fe)", "energy_meV_per_magnetic_atom": 0}]}, "ground_state": {"method": "r²SCAN", "program": "dft", "energy_above_hull_meV_per_atom": 119}, "notes_on_the_results": {"notes": ["By their coarse meshes of k-points, the list's energies can be several meV off.", "Spins are opposed in all of the Fe–Fe pairs at 3.55 Å and in none at 4.45 Å. The spins form alternating (001) layers, 3.6 Å apart.", "This is the lowest state found from 12 collinear starts. The list's distances and energies, per Fe, are from rougher runs with fewer k-points, on the structure relaxed from parallel spins. With the two compared states relaxed and with the full k-points, this state lies 58 meV per Fe below parallel spins. The list leaves out further states, from +18.1 up."]}}